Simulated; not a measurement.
{"formula": "Ca2Ni3O8", "space_group": "C2/m", "property": "infrared spectrum", "method": {"name": "r²SCAN+U (U = 2.4 eV on Ni), from the harmonic vibrations at Γ and the Born charges", "program": "dft", "known_error": "In our tests of r²SCAN on 200 measured infrared and Raman lines of 41 crystals, half of the frequencies were within 1.6% and nine in ten within 7%, soft ones worst, but no intensity was compared with a measurement."}, "notes": ["By symmetry, the optical modes are 10Ag + 8Bg, seen in Raman spectra alone; and 7Au + 11Bu, seen in infrared spectra alone.", "The lines are at their harmonic, transverse frequencies. Stability away from Γ wasn't calculated. Intensities are areas, averaged over directions and for a mole of the formula as it's written. A relative one has the largest as 100, and is null where symmetry forbids the line. Brackets give the direction of the field that is absorbed. Only the main shares of the kinetic energy are given. A line with no motion named may still stretch bonds.", "The remaining notes are on the crystal's structure and ground state.", "In a compound of low-spin Fe, Co or Ni without moments, the gap in r²SCAN+U can be too wide as well as too narrow."], "caution": "The crystal's structure or ground state is in some doubt; see the notes after the results.", "structure": {"cell": {"a": 10.895, "b": 5.728, "c": 4.875, "beta": 109.3}, "sites": [["Ca", "4i", 0.2767, 0, 0.8336], ["Ni", "2a", 0, 0, 0], ["Ni", "4h", 0, 0.2528, 0.5], ["O", "4i", 0.0944, 0, 0.3994], ["O", "4i", 0.3989, 0, 0.5386], ["O", "8j", 0.0987, 0.2231, 0.8891]], "relaxed_in": "r²SCAN+U (U = 2.4 eV on Ni)", "starting_structure": "a calculated one from the Materials Project"}, "values": {"infrared_active_lines": 18, "strongest_line_cm-1": 558, "its_intensity_km_per_mol": 1820, "total_intensity_km_per_mol": 7620, "highest_polar_longitudinal_frequency_cm-1": 725, "lines": [{"frequency_cm-1": 200, "symmetry": "Au (∥ b)", "relative_intensity": 10, "raman_active": false, "kinetic_energy": "Ca 63%, Ni 22%"}, {"frequency_cm-1": 201, "symmetry": "Bu (⊥ b)", "relative_intensity": 5, "raman_active": false, "kinetic_energy": "Ca 44%, O 37%, Ni 19%"}, {"frequency_cm-1": 202, "symmetry": "Bg", "relative_intensity": null, "raman_active": true, "kinetic_energy": "Ca 35%, O 33%, Ni 32%"}, {"frequency_cm-1": 221, "symmetry": "Ag", "relative_intensity": null, "raman_active": true, "kinetic_energy": "Ca 91%"}, {"frequency_cm-1": 232, "symmetry": "Ag", "relative_intensity": null, "raman_active": true, "kinetic_energy": "Ca 96%"}, {"frequency_cm-1": 238, "symmetry": "Bu (⊥ b)", "relative_intensity": 11, "raman_active": false, "kinetic_energy": "Ca 50%, O 25%, Ni 25%"}, {"frequency_cm-1": 269, "symmetry": "Bg", "relative_intensity": null, "raman_active": true, "kinetic_energy": "O 49%, Ni 30%, Ca 21%"}, {"frequency_cm-1": 278, "symmetry": "Ag", "relative_intensity": null, "raman_active": true, "kinetic_energy": "O 98%"}, {"frequency_cm-1": 295, "symmetry": "Bu (⊥ b)", "relative_intensity": 31, "raman_active": false, "kinetic_energy": "Ca 51%, Ni 33%, O 16%"}, {"frequency_cm-1": 299, "symmetry": "Bg", "relative_intensity": null, "raman_active": true, "kinetic_energy": "Ni 42%, Ca 31%, O 27%"}, {"frequency_cm-1": 315, "symmetry": "Au (∥ b)", "relative_intensity": 8, "raman_active": false, "kinetic_energy": "Ni 67%, O 21%"}, {"frequency_cm-1": 342, "symmetry": "Bu (⊥ b)", "relative_intensity": 6, "raman_active": false, "kinetic_energy": "O 55%, Ni 39%"}, {"frequency_cm-1": 349, "symmetry": "Bg", "relative_intensity": null, "raman_active": true, "kinetic_energy": "O 54%, Ni 35%"}, {"frequency_cm-1": 375, "symmetry": "Au (∥ b)", "relative_intensity": 2, "raman_active": false, "kinetic_energy": "O 94%"}, {"frequency_cm-1": 401, "symmetry": "Ag", "relative_intensity": null, "raman_active": true, "kinetic_energy": "Ni 55%, O 37%"}, {"frequency_cm-1": 424, "symmetry": "Bu (⊥ b)", "relative_intensity": 4, "raman_active": false, "kinetic_energy": "Ni 54%, O 46%"}, {"frequency_cm-1": 435, "symmetry": "Bg", "relative_intensity": null, "raman_active": true, "kinetic_energy": "O 92%", "motion": "stretches Ni–O"}, {"frequency_cm-1": 446, "symmetry": "Ag", "relative_intensity": null, "raman_active": true, "kinetic_energy": "O 81%, Ni 18%"}, {"frequency_cm-1": 448, "symmetry": "Bu (⊥ b)", "relative_intensity": 2, "raman_active": false, "kinetic_energy": "O 74%, Ni 23%"}, {"frequency_cm-1": 470, "symmetry": "Au (∥ b)", "relative_intensity": 42, "raman_active": false, "kinetic_energy": "O 90%", "motion": "stretches Ni–O"}, {"frequency_cm-1": 489, "symmetry": "Ag", "relative_intensity": null, "raman_active": true, "kinetic_energy": "O 90%", "motion": "stretches Ni–O"}, {"frequency_cm-1": 490, "symmetry": "Bu (⊥ b)", "relative_intensity": 2, "raman_active": false, "kinetic_energy": "O 74%, Ni 25%", "motion": "stretches Ni–O"}, {"frequency_cm-1": 544, "symmetry": "Bg", "relative_intensity": null, "raman_active": true, "kinetic_energy": "O 81%, Ni 19%", "motion": "stretches Ni–O"}, {"frequency_cm-1": 548, "symmetry": "Bg", "relative_intensity": null, "raman_active": true, "kinetic_energy": "O 80%, Ni 19%", "motion": "stretches Ni–O"}, {"frequency_cm-1": 553, "symmetry": "Au (∥ b)", "relative_intensity": 76, "raman_active": false, "kinetic_energy": "O 77%, Ni 23%", "motion": "stretches Ni–O"}, {"frequency_cm-1": 555, "symmetry": "Ag", "relative_intensity": null, "raman_active": true, "kinetic_energy": "O 92%", "motion": "stretches Ni–O"}, {"frequency_cm-1": 558, "symmetry": "Bu (⊥ b)", "relative_intensity": 100, "raman_active": false, "kinetic_energy": "O 73%, Ni 27%", "motion": "stretches Ni–O"}, {"frequency_cm-1": 590, "symmetry": "Au (∥ b)", "relative_intensity": 1, "raman_active": false, "kinetic_energy": "O 85%", "motion": "stretches Ni–O"}, {"frequency_cm-1": 591, "symmetry": "Ag", "relative_intensity": null, "raman_active": true, "kinetic_energy": "O 98%", "motion": "stretches Ni–O"}, {"frequency_cm-1": 612, "symmetry": "Bg", "relative_intensity": null, "raman_active": true, "kinetic_energy": "O 84%, Ni 15%", "motion": "stretches Ni–O"}, {"frequency_cm-1": 615, "symmetry": "Bu (⊥ b)", "relative_intensity": 39, "raman_active": false, "kinetic_energy": "O 82%, Ni 17%", "motion": "stretches Ni–O"}, {"frequency_cm-1": 625, "symmetry": "Au (∥ b)", "relative_intensity": 32, "raman_active": false, "kinetic_energy": "O 85%", "motion": "stretches Ni–O"}, {"frequency_cm-1": 640, "symmetry": "Ag", "relative_intensity": null, "raman_active": true, "kinetic_energy": "O 97%", "motion": "stretches Ni–O"}, {"frequency_cm-1": 646, "symmetry": "Bu (⊥ b)", "relative_intensity": 4, "raman_active": false, "kinetic_energy": "O 85%", "motion": "stretches Ni–O"}, {"frequency_cm-1": 673, "symmetry": "Bu (⊥ b)", "relative_intensity": 44, "raman_active": false, "kinetic_energy": "O 67%, Ni 33%", "motion": "stretches Ni–O"}, {"frequency_cm-1": 682, "symmetry": "Ag", "relative_intensity": null, "raman_active": true, "kinetic_energy": "O 97%", "motion": "stretches Ni–O"}]}, "ground_state": {"method": "r²SCAN+U", "program": "dft", "energy_above_hull_meV_per_atom": 29, "magnetic_order": "none"}, "notes_on_the_results": {"notes": ["The Born charges, as means over directions and each element's atoms, are 2.72 for Ca, 2.67 for Ni and −1.68 for O.", "The remaining notes are on the crystal's structure and ground state.", "Learned potentials relaxed some other structures of this formula and put them higher, and DFT didn't calculate them, so one may still be lower."]}, "run_times": {"this_property": ["r²SCAN+U DFPT Γ-point phonons, permittivity and Born charges with their ground state (13 atoms, 189 k-points, 320-point k-mesh for the field's response in a reduced basis): 15 min on 16 vCPUs (AMD EPYC)."]}}